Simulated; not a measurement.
{"formula": "Co3(SeO3)3·H2O", "space_group": "P-1", "property": "Bader charges", "method": {"name": "r²SCAN+U (U = 2.3 eV on Co), with Bader's analysis of the density", "program": "our DFT code", "known_error": "In our tests on over 100 crystals, our DFT code's and VASP's mean charges of an element differed by 0.01 e in the median, and by about 0.3 e at most, in perchlorates, where our DFT code's match a calculation with all the electrons."}, "notes": ["Sites are numbered by element in the order of the structure's list, and are given only where an element's atoms differ by 0.05 e or more.", "A Bader charge is not an oxidation state: in a salt it's usually smaller, and in an alloy it also counts how the atoms share the space.", "Our own script averages the atoms' charges, and gives any maximum of the density on a bond between two like atoms of a non-metal or metalloid to those atoms.", "The remaining notes are on the crystal's structure and ground state.", "In our tests on oxides, the gap in r²SCAN with a U missed measured ones by 0.5 eV on average, and was about as often too wide as too narrow.", "r²SCAN+U can choose the wrong magnetic order, or give one to a crystal that really has none."], "values": {"mean_charges_e": {"Co": 1.46, "H": 0.65, "Se": 2.05, "O": -1.18}, "charges_of_unlike_sites_e": {"Co1": 1.5, "Co2": 1.46, "Co3": 1.47, "Co4": 1.44, "O1": -1.18, "O2": -1.17, "O3": -1.19, "O4": -1.15, "O5": -1.16, "O6": -1.17, "O7": -1.18, "O8": -1.19, "O9": -1.28, "O10": -1.16}, "mean_basin_volumes_Å3": {"Co": 9.7, "H": 1.6, "Se": 17.4, "O": 14.3}}, "structure": {"cell": {"a": 8.121, "b": 8.27, "c": 8.54, "alpha": 69.28, "beta": 62.95, "gamma": 67.54}, "sites": [["Co", "1a", 0, 0, 0], ["Co", "1h", 0.5, 0.5, 0.5], ["Co", "2i", 0.1538, 0.5368, 0.2978], ["Co", "2i", 0.2168, 0.3559, 0.8896], ["H", "2i", 0.4455, 0.3084, 0.0999], ["H", "2i", 0.4612, 0.6238, 0.814], ["Se", "2i", 0.0675, 0.7324, 0.7375], ["Se", "2i", 0.2966, 0.1694, 0.5629], ["Se", "2i", 0.3248, 0.8283, 0.2007], ["O", "2i", 0.0354, 0.4457, 0.1735], ["O", "2i", 0.0463, 0.195, 0.065], ["O", "2i", 0.0976, 0.3269, 0.5269], ["O", "2i", 0.1968, 0.7861, 0.1138], ["O", "2i", 0.2091, 0.0203, 0.7475], ["O", "2i", 0.2884, 0.6027, 0.7427], ["O", "2i", 0.3102, 0.6395, 0.3731], ["O", "2i", 0.3661, 0.2886, 0.6425], ["O", "2i", 0.4181, 0.3721, 0.1913], ["O", "2i", 0.4487, 0.2259, 0.9538]], "relaxed_in": "r²SCAN+U (U = 2.3 eV on Co)", "starting_structure": "a measured one from the Crystallography Open Database"}, "ground_state": {"method": "r²SCAN+U", "program": "our DFT code", "energy_above_hull_meV_per_atom": 0, "magnetic_order": "antiferromagnetic"}, "run_times": {"this_property": ["Our DFT code, r²SCAN+U single point with Bader charges (72 atoms, 48 k-points, spin-polarised): 7.5 min on 16 vCPUs (AMD EPYC)."]}}